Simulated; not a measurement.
{"formula": "C20H20Cu5N6O14", "space_group": "P-1", "property": "relaxed structure and formation energy", "method": {"name": "r²SCAN+rVV10", "program": "dft", "known_error": "On molecular and organic crystals with hydrogen in our tests, none with a Hubbard U, it put 14 formation energies 0.1 eV per atom below their measured enthalpies, and made volumes 5% too small, on average. Its competing phases and elements may have used any of our builds. Put on one zero, their energies agreed within 0.13 meV per atom in nine of ten, but about one magnetic run in fifty ended in another state."}, "notes": ["The hull is built from a list of measured and predicted phases of these elements, in the same method. Most of those were relaxed by a learned potential and then loosely by DFT, which in a few left the potential's cell as it was.", "In our tests the cohesive energies of 22 transition metals missed by 0.4 eV per atom on average, and a compound carries its elements' errors in proportion.", "The formation energy leaves out zero-point energy, which matters with so much hydrogen.", "An organic compound can lie far above the hull and still keep, since its bonds change only over high barriers.", "The groups are judged by their atoms' distances, and leave out bonds to metals.", "A label such as Cu1 counts that element's sites, in the structure's order.", "The formation energy is relative to fcc Cu, graphite, O₂ molecules, N₂ molecules and H₂ molecules.", "Our list of phases has no other structure of this formula, so none was compared.", "r²SCAN binds monovalent Cu in oxides too weakly against divalent Cu and the metal, by about 0.1 eV for each Cu atom in our test against measurement. So it makes Cu₂O unstable against CuO and Cu, though the real one is stable.", "Without a U, the gap in r²SCAN+rVV10 of a compound with moments on an open d shell can be several times too narrow.", "r²SCAN+rVV10 can choose the wrong magnetic order, or give one to a crystal that really has none."], "caution": "Some of these results are doubtful; see the notes after them.", "structure": {"cell": {"a": 8.267, "b": 8.166, "c": 10.127, "alpha": 114.1, "beta": 94.03, "gamma": 94.68}, "sites": [["Cu", "1a", 0, 0, 0], ["Cu", "2i", 0.2121, 0.2581, 0.8753], ["Cu", "2i", 0.3837, 0.6535, 0.0124], ["C", "2i", 0.0093, 0.7132, 0.6637], ["C", "2i", 0.0336, 0.416, 0.284], ["C", "2i", 0.0978, 0.2607, 0.436], ["C", "2i", 0.095, 0.5398, 0.8027], ["C", "2i", 0.1888, 0.5166, 0.3282], ["C", "2i", 0.2481, 0.3664, 0.4854], ["C", "2i", 0.258, 0.6369, 0.2616], ["C", "2i", 0.2932, 0.493, 0.4314], ["C", "2i", 0.3372, 0.07, 0.1735], ["C", "2i", 0.4863, 0.1598, 0.1733], ["O", "2i", 0.0125, 0.1338, 0.8836], ["O", "2i", 0.0923, 0.3749, 0.7768], ["O", "2i", 0.1996, 0.6686, 0.8875], ["O", "2i", 0.2301, 0.5784, 0.1229], ["O", "2i", 0.3319, 0.0115, 0.6307], ["O", "2i", 0.3497, 0.7783, 0.341], ["O", "2i", 0.4268, 0.3656, 0.8708], ["N", "2i", 0.2336, 0.0811, 0.0698], ["N", "2i", 0.3146, 0.1709, 0.0081], ["N", "2i", 0.4671, 0.2207, 0.069], ["H", "2i", 0.0629, 0.1609, 0.477], ["H", "2i", 0.0724, 0.7883, 0.1051], ["H", "2i", 0.1291, 0.791, 0.6984], ["H", "2i", 0.321, 0.9222, 0.5296], ["H", "2i", 0.2992, 0.0037, 0.2409], ["H", "2i", 0.3307, 0.3477, 0.5649], ["H", "2i", 0.4111, 0.5744, 0.4677], ["H", "2i", 0.3987, 0.8202, 0.7622], ["H", "2i", 0.4447, 0.0651, 0.6478], ["H", "2i", 0.4492, 0.3354, 0.7718]], "relaxed_in": "r²SCAN+rVV10", "before_relaxation": {"source": "a measured one from the Crystallography Open Database", "space_group": "P-1", "cell": {"a": 8.387, "b": 8.443, "c": 10.094, "alpha": 113.94, "beta": 94.12, "gamma": 95.51}, "sites": [["Cu", "1a", 0, 0, 0], ["Cu", "2i", 0.2074, 0.2669, 0.8845], ["Cu", "2i", 0.3899, 0.6468, 0.0076], ["C", "2i", 0.0137, 0.7054, 0.6639], ["C", "2i", 0.0299, 0.4177, 0.2814], ["C", "2i", 0.0923, 0.2657, 0.4327], ["C", "2i", 0.0969, 0.5371, 0.804], ["C", "2i", 0.1874, 0.5105, 0.3218], ["C", "2i", 0.2452, 0.3618, 0.4768], ["C", "2i", 0.2575, 0.6276, 0.2541], ["C", "2i", 0.2913, 0.483, 0.4209], ["C", "2i", 0.3402, 0.0652, 0.1698], ["C", "2i", 0.4857, 0.1545, 0.171], ["O", "2i", 0.013, 0.1409, 0.8934], ["O", "2i", 0.0864, 0.3802, 0.7861], ["O", "2i", 0.2081, 0.6598, 0.8822], ["O", "2i", 0.2382, 0.5653, 0.1145], ["O", "2i", 0.3311, 0.0149, 0.625], ["O", "2i", 0.3413, 0.7689, 0.3338], ["O", "2i", 0.4211, 0.366, 0.8732], ["N", "2i", 0.2348, 0.0792, 0.0702], ["N", "2i", 0.3127, 0.1732, 0.0111], ["N", "2i", 0.466, 0.2208, 0.0709], ["H", "2i", 0.0608, 0.1808, 0.4686], ["H", "2i", 0.0609, 0.7975, 0.1031], ["H", "2i", 0.1185, 0.7708, 0.6936], ["H", "2i", 0.3122, 0.9349, 0.5401], ["H", "2i", 0.318, 0.0042, 0.2289], ["H", "2i", 0.3182, 0.3449, 0.5448], ["H", "2i", 0.3962, 0.5483, 0.4515], ["H", "2i", 0.4173, 0.8326, 0.7687], ["H", "2i", 0.4257, 0.0658, 0.6376], ["H", "2i", 0.4373, 0.3363, 0.7857]]}}, "values": {"formation_energy_eV_per_atom": -0.431, "energy_above_hull_meV_per_atom": 230, "cohesive_energy_eV_per_atom": 4.9, "band_gap_eV": 1.43, "gap_is_direct": false, "least_direct_gap_eV": 1.51, "density_g_per_cm3": 2.38, "volume_Å3_per_atom": 9.51, "magnetic_order": "ferrimagnetic", "kind_of_order_is_decided_in_this_method": false, "net_moment_μB_per_formula_unit": 1.0, "covalent_groups_of_non_metals_per_formula_unit": {"C8H4O4": 2, "C2H2N3": 2, "OH": 4, "H2O": 2}, "dimensions_of_bonding": 2, "is_polar": false, "nearest_neighbours_Å": {"O–H": 0.97, "C–H": 1.08, "C–O": 1.25, "N–N": 1.32, "C–C": 1.38, "Cu–O": 1.89}, "neighbours": {"Cu1": "2 O at 1.91 Å and 2 N at 1.97 Å [CuO₂N₂ square]", "Cu2": "3 O (1 at 1.89, 1 at 1.92 and 1 at 1.93 Å) and 1 N at 1.94 Å [CuO₃N square, angles 87 to 97°]", "Cu3": "4 O (2 at 1.95, 1 at 1.97 and 1 at 2.27 Å) and 1 N at 1.97 Å [CuO₄N square pyramid]", "C1, C3, C6 and C8": "1 H at 1.08 Å and 2 C at 1.39 Å (C–C–C 120 to 121°)", "C2 and C5": "3 C at 1.39 to 1.50 Å", "C4 and C7": "2 O at 1.25 to 1.28 Å (124 to 127° apart) and 1 C at 1.49 to 1.50 Å", "C9 and C10": "1 H at 1.08 Å, 1 N at 1.34 to 1.35 Å and 1 C at 1.38 Å (N–C–C 107°)", "O1": "1 H at 0.97 Å and 2 Cu at 1.89 and 1.91 Å (Cu–O–Cu 122°)", "O2, O3 and O4": "1 C at 1.26 to 1.28 Å and 1 Cu at 1.92 to 1.97 Å (C–O–Cu 121 to 131°)", "O5": "2 H at 0.97 and 0.98 Å (103° apart)", "O6": "1 C at 1.25 Å", "O7": "1 H at 0.97 Å and 3 Cu (1 at 1.93, 1 at 1.95 and 1 at 2.27 Å, the nearest two 121° apart)", "N1 and N3": "1 N at 1.32 Å, 1 C at 1.34 to 1.35 Å (N–N–C 108°) and 1 Cu at 1.97 Å", "N2": "2 N at 1.32 Å (110° apart) and 1 Cu at 1.94 Å", "H1, H3, H5, H6, H7 and H8": "1 C at 1.08 Å", "H2": "1 O at 0.97 Å, facing 1 O at 2.29 Å (O–H···O 163°)", "H4": "1 O at 0.98 Å, facing 1 O at 1.83 Å (O–H···O 166°)", "H9 and H10": "1 O at 0.97 Å, facing 1 O at 2.01 to 2.14 Å (O–H···O 131 to 163°)"}, "shortest_distances_of_other_pairs_Å": {"Cu–Cu": 3.11}, "lowest_mixture_of_other_formulas": [{"formula": "NH4HCO3", "space_group": "Pccn", "share_of_atoms": 0.538, "formation_energy_eV_per_atom": -0.965, "structure_is_from": "the Materials Project"}, {"formula": "C", "share_of_atoms": 0.208}, {"formula": "C3H3O3N3", "space_group": "C2/c", "share_of_atoms": 0.154, "formation_energy_eV_per_atom": -0.711, "structure_is_from": "the Materials Project"}, {"formula": "Cu", "share_of_atoms": 0.077}, {"formula": "CO2", "space_group": "Pa-3", "share_of_atoms": 0.023, "formation_energy_eV_per_atom": -1.384, "structure_is_from": "the Materials Project"}], "energy_above_that_mixture_meV_per_atom": 230}, "measured": ["Measured at 173 K: a = 8.387 Å, b = 8.443 Å, c = 10.094 Å, α = 113.94°, β = 94.12° and γ = 95.51° (Zhang et al., Dalton transactions, 2015; COD 7033979). The relaxed volume is 4.3% smaller. In the measured cell, the relaxed fractional coordinates put every atom but H within 0.14 Å of its measured place, and every H within 0.24 Å. A measured place of H is often rough, above all where it was found with X-rays, which hardly see H and put it too near the atom that it is bonded to."], "notes_on_the_results": {"notes": ["DFT reaches this structure both by itself and after a learned potential has taken the relaxation's first steps. No distortion of lower symmetry was looked for, except any that an order of spins or orbitals brings, so the crystal may be unstable against one.", "Through its 2 O and 2 N, Cu1 shares corners with 2 Cu (Cu–O–Cu 122°). Through its 3 O and 1 N, Cu2 shares corners with 3 Cu (Cu–O–Cu 95 to 122°). Through its 4 O and 1 N, Cu3 shares an edge with 1 Cu, and corners with 2 Cu (Cu–O–Cu 95 to 121°). That count leaves out C.", "The strongest bonds, judged by their lengths, form layers and separate H₂O groups, and the shortest contact between those is O–H at 1.83 Å. Between atoms other than H it is Cu–O at 2.79 Å.", "The magnetic order is undecided, since the lowest states are too close to rank with confidence.", "The band gap runs from the top of the valence bands at the zone-boundary point k = (0.5, 0, −0.5) in the majority spin to the bottom of the conduction bands at the zone-boundary point k = (0.5, 0, 0) in the other. The least direct gap within one spin lies at the zone-boundary point k = (0.5, 0, 0). Here k is in the reciprocal axes of the conventional cell."]}, "run_times": {"relaxation_and_ground_state": ["The learned potential PET-MAD, first guess at the structure, which DFT may not use (65 atoms): 40 s on 4 vCPUs (AMD EPYC).", "r²SCAN+rVV10 single point, 47 runs: from 11 s (65 atoms, 18 k-points, light settings) to 35 s (130 atoms, 12 k-points, spin-polarised, light settings) on 16 vCPUs (AMD EPYC), summing to 17 min.", "r²SCAN+rVV10 relaxation, 7 runs (spin-polarised): from 41 s (65 atoms, 12 k-points, 11 steps) to 2.9 min (65 atoms, 36 k-points, 13 steps) on 16 vCPUs (AMD EPYC), summing to 11 min.", "r²SCAN+rVV10 single point with band energies, 2 runs (65 atoms, 80 k-points, spin-polarised): 82 s (bands at 46 k-points) and 84 s (bands at 77 k-points) on 16 vCPUs (AMD EPYC).", "Together these used 8.4 vCPU-hours."]}}